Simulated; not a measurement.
{"formula": "MnIn2Zr2S6", "space_group": "C2/m", "property": "lattice thermal conductivity", "of": {"temperature_K": 300}, "method": {"name": "the phonons' Boltzmann equation by relaxation times, with three-phonon and isotope scattering but none by spins, and wave-like tunnelling between branches, on forces from r²SCAN", "program": "The DFT code and phono3py 4.13, with our own scripts for the force constants", "known_error": "In our tests near 300 K, some in PBEsol, crystals that were too anharmonic for this method or had imaginary modes came out at 0.3 to 4 times the measured value."}, "notes": ["The crystal is taken as perfectly ordered, and any mixing of its elements on one kind of site, as in a solid solution, would usually lower the conductivity, and greatly if their masses differ widely.", "The forces are those of the antiferromagnetic state that was calculated, at 0 K. Heat that the spins carry is left out, and so is their scattering of phonons. That scattering would lower the lattice's part, above all where the spins are disordered. In our test at 300 K, MnF₂, MnO and MnTe, and NiO and Fe₂O₃ with a U, came out at 0.7 to 1.4 times their measured conductivities, but Cr₂O₃ at 3.4 times.", "Wavevectors q are in the reciprocal axes of the conventional cell.", "The remaining notes are on the crystal's structure and ground state.", "r²SCAN can choose the wrong magnetic order, or give one to a crystal that really has none."], "caution": "Some of these results are doubtful; see the notes after them.", "values": {"conductivity_W_per_m_K": null}, "structure": {"cell": {"a": 6.409, "b": 11.139, "c": 7.728, "beta": 105.7}, "sites": [["Mn", "2a", 0, 0, 0], ["In", "4h", 0, 0.1645, 0.5], ["Zr", "4g", 0, 0.3334, 0], ["S", "4i", 0.2704, 0, 0.8084], ["S", "8j", 0.2338, 0.1708, 0.1968]], "relaxed_in": "r²SCAN", "starting_structure": "a calculated one from the Alexandria database"}, "ground_state": {"method": "r²SCAN", "program": "dft", "energy_above_hull_meV_per_atom": 40, "magnetic_order": "antiferromagnetic"}, "notes_on_the_results": {"notes": ["The conductivity isn't settled, since the fitted force constants give imaginary phonons, among them one of 10i cm⁻¹ at q = (0, 1/3, 0) (in the Brillouin zone of C2/m), moving the atoms mostly along c, with 94% of its kinetic energy on In, so the crystal may be unstable at 0 K in this method, though the error from the fit or the k-points can be as large in a soft mode.", "With the imaginary modes simply left out, phono3py gives 0.49 W/(m K) at 300 K, as a mean over directions, with principal values from 0.27 to 0.65. That is by relaxation times and tunnelling, and without four-phonon scattering. It may be far off, and counts as no value. In our test in DFT, five real crystals with modes of up to 110i cm⁻¹ came out at 0.3 to 1.9 times their measured conductivities.", "In its harmonic spectrum, by frozen waves, a mode at Γ or on the zone's boundary is too soft, beside the calculation's noise, to be sure of its frequency or that it's real.", "The remaining notes are on the crystal's structure and ground state.", "Without a U, the gap in r²SCAN of a compound with moments on an open d shell can be several times too narrow."]}, "run_times": {"this_property": ["Drawing of randomly displaced supercells: 1 s on 4 vCPUs (Intel Xeon).", "r²SCAN single point, 68 runs (spin-polarised): from 10 s (66 atoms, 3 k-points) to 2.0 min (110 atoms, 2×2×2 k-mesh) on 16 vCPUs (AMD EPYC), summing to 48 min.", "PBEsol+U single point, 4 runs (22 atoms, spin-polarised): from 11 s (12 k-points, light settings) to 16 s (24 k-points) on 4 vCPUs (AMD EPYC), summing to 53 s.", "PBEsol+U single point (22 atoms, 96 k-points, spin-polarised): 11 s on 16 vCPUs (AMD EPYC).", "PBEsol+U search for the lowest filling of the orbitals, 2 runs (22 atoms, 9 k-points, spin-polarised, light settings): 10 to 12 s each on 4 vCPUs (AMD EPYC).", "PBEsol+U relaxation, 2 runs (22 atoms, spin-polarised): 18 s (80 k-points, 2 steps) and 26 s (40 k-points, 7 steps) on 16 vCPUs (AMD EPYC).", "PBEsol+U single point with band energies, 2 runs (22 atoms, 80 k-points, spin-polarised): 25 s (bands at 36 k-points) and 57 s (bands at 105 k-points) on 16 vCPUs (AMD EPYC).", "PBEsol+U DFPT permittivity and Born charges with their ground state (22 atoms, 50 k-points, 108-point k-mesh for the density and further k-points of its own for the field's response, spin-polarised): 5.2 min on 16 vCPUs (AMD EPYC).", "phono3py, harmonic phonons, after a fit of force constants to given forces (11 atoms, 810 q-points): 53 s on 16 vCPUs (AMD EPYC).", "phono3py, phonon Boltzmann transport by relaxation times with three-phonon scattering, after a fit of force constants to given forces (11 atoms, 810 q-points): 3.5 min on 16 vCPUs (AMD EPYC).", "Together these used 16 vCPU-hours."]}}